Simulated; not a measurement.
{"formula": "GdO2", "space_group": "C2/m", "property": "surface energy and band edges", "of": {"face": "(1 1 -1)", "termination": "O, with O at 0.43 Å and Gd at 0.79 Å beneath it as cut"}, "method": {"name": "r²SCAN on a slab, with HSE06 for the band edges that are marked so", "program": "dft", "known_error": "Magnets with a gap are untested, and on ten faces of other crystals ionisation energies were on average 0.8 eV too low in r²SCAN and 0.4 eV off in HSE06, and up to 1.7 and 1.1 too low."}, "notes": ["The slab was started in the crystal's magnetic order, and no other was tried at the face.", "The band edges are the crystal's own, and leave out the face's states in the gap.", "The moments are sizes, for each element's outermost atoms, however deep those lie. Each is within a sphere whose radius is about 0.4 of its atom's shortest bond, so a change in that bond at the face changes the value by that alone.", "The cut breaks 15.1 Gd–O (2.30 to 2.50 Å) bonds per nm², for the two new faces together.", "The slab's atoms weren't shaken in DFT, so any distortion that orders the orbitals at the face may have been missed. In our tests with a U on six faces whose ions have a choice of orbitals, shaking lowered two surface energies, by 12 and 23%.", "The slab is bare and stoichiometric. A learned potential (PET-OMat, with Tb for Gd) chose its cut and starting positions, from which r²SCAN relaxed it, with its middle held. A reconstruction may have been missed.", "The remaining notes are on the crystal's structure and ground state.", "The gap in r²SCAN is typically 20 to 30% too narrow, by our tests.", "r²SCAN can choose the wrong magnetic order, or give one to a crystal that really has none."], "values": {"surface_energy_J_per_m2": 0.91, "ionisation_energy_eV": 5.73, "electron_affinity_eV": 1.81, "ionisation_energy_hse06_eV": 6.56, "electron_affinity_hse06_eV": 1.06, "gap_at_face_eV": 3.63, "filled_surface_states_above_valence_top_eV": 0.29, "tensile_surface_stress_averaged_over_directions_N_per_m": 2.1, "outer_atoms_move_out_from_slab_middle_A": {"O": -0.14}, "moment_within_spheres_of_topmost_atoms_μB": {"Gd": 6.85}, "their_moment_within_spheres_in_the_crystal_μB": {"Gd": 6.85}}, "structure": {"cell": {"a": 6.587, "b": 3.901, "c": 6.342, "beta": 97.88}, "sites": [["Gd", "4i", 0.1968, 0, 0.2301], ["O", "4i", 0.1507, 0, 0.8576], ["O", "4i", 0.4182, 0, 0.5698]], "relaxed_in": "r²SCAN", "starting_structure": "a guess, made by putting other elements into another crystal's structure, and relaxing or resizing it with learned potentials", "slab": {"atoms": 36, "thickness_A": 18.3, "surface_cell": {"a": 3.83, "b": 7.01, "gamma": 81.0}}}, "ground_state": {"method": "r²SCAN", "program": "dft", "energy_above_hull_meV_per_atom": 0, "magnetic_order": "antiferromagnetic"}, "run_times": {"this_property": ["The learned potential PET-OMat, first guess at the structure, which DFT may not use (6 atoms): 9 s on 4 vCPUs (AMD EPYC).", "The learned potential PET-OMat, screening and relaxations of candidate slabs, 3 runs (at most 96 atoms): from 34 s (1 face) to 2.6 min (12 faces) on 16 vCPUs (AMD EPYC), summing to 4.2 min.", "r²SCAN relaxation in a fixed cell, 6 runs (spin-polarised, cell with vacuum): from 20 s (18 atoms, 25 k-points, 5 steps) to 94 s (36 atoms, 15 k-points, 6 steps) on 16 vCPUs (AMD EPYC), summing to 5.2 min.", "r²SCAN single point, 6 runs (spin-polarised, cell with vacuum): from 18 s (18 atoms, 36 k-points) to 71 s (36 atoms, 24 k-points) on 16 vCPUs (AMD EPYC), summing to 4.0 min.", "r²SCAN single point, 6 runs (spin-polarised): from 10 s (6 atoms, 144 k-points) to 52 s (24 atoms, 8 k-points, cell with vacuum) on 4 vCPUs (AMD EPYC), summing to 2.9 min.", "r²SCAN single point with band energies, 3 runs (spin-polarised, cell with vacuum): from 58 s (24 atoms, 36 k-points, bands at 34 k-points) to 2.7 min (36 atoms, 24 k-points, bands at 35 k-points) on 16 vCPUs (AMD EPYC), summing to 6.4 min.", "r²SCAN single point with band energies, 2 runs (6 atoms, bands at 1 k-point, spin-polarised): 10 s (64 k-points) and 12 s (108 k-points) on 4 vCPUs (AMD EPYC).", "HSE06 single point with band energies (6 atoms, 64 k-points, bands at 10 k-points, spin-polarised): 23 s on 16 vCPUs (AMD EPYC).", "HSE06 single point, 3 runs (spin-polarised, cell with vacuum): from 5.4 min (18 atoms, 16 k-points) to 14 min (24 atoms, 8 k-points) on 16 vCPUs (AMD EPYC), summing to 33 min.", "Together these used 15 vCPU-hours.", "These runs were for 3 cuts of its faces together."]}}